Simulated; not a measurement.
{"formula": "Ra2CdWO6", "space_group": "Fm-3m", "property": "spin–orbit splittings at the band edges", "method": {"name": "r²SCAN with spin–orbit coupling", "program": "dft", "known_error": "In our tests on 11 semiconductors with no atom heavier than tellurium, r²SCAN's split-off energies were typically 5% under the measured ones (in Carrier and Wei, arXiv:cond-mat/0403409), while its gaps are usually too narrow, and its spin splittings have had only one test against measurement (Sakano et al., arXiv:1205.3005)."}, "notes": ["The bands, and so the gap, were made self-consistent with spin–orbit coupling, with no atom moved.", "The crystal has an inversion, which with time reversal keeps every level twofold, so no band's spins are split.", "The remaining notes are on the crystal's structure and ground state.", "Nearly all the compounds of Ra from which the hull is built are copies of like elements' compounds, so a missing competing phase is likelier than usual.", "In a wide-gap oxide of Ti, V, Nb, Ta, Mo or W, the gap in r²SCAN is typically 0 to 15% below the measured edge of absorption, by our tests."], "structure": {"cell": {"a": 8.458}, "sites": [["Ra", "8c", 0.25, 0.25, 0.25], ["Cd", "4a", 0, 0, 0], ["W", "4b", 0.5, 0.5, 0.5], ["O", "24e", 0.272, 0, 0]], "relaxed_in": "r²SCAN", "starting_structure": "a guess, made by putting other elements into another crystal's structure, with its cell estimated from like compounds, by learned potentials and a fit to DFT's volumes"}, "values": {"r²SCAN_gap_without_the_coupling_eV": 3.57, "r²SCAN_gap_with_the_coupling_eV": 3.48, "valence_top_at": "L", "conduction_bottom_at": "X", "valence_spin_splitting_meV": 0, "valence_spin_splitting_coefficient_α_eV_Å": 0, "conduction_spin_splitting_meV": 0, "conduction_spin_splitting_coefficient_α_eV_Å": 0}, "ground_state": {"method": "r²SCAN", "program": "dft", "energy_above_hull_meV_per_atom": 0, "magnetic_order": "none"}, "notes_on_the_results": {"notes": ["Without the coupling, neither edge is a threefold level that lies clear of the other bands, so no split-off energy is given."]}, "run_times": {"this_property": ["r²SCAN+SOC single point with band energies (10 atoms, 4×4×4 k-mesh, with a search for the band edges over many further k-points): 30 s on 16 vCPUs (Intel Xeon)."]}}